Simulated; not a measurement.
{"formula": "CsAlO2", "space_group": "Fd-3m", "property": "Seebeck coefficient against doping and temperature", "of": {"carriers": "holes"}, "method": {"name": "Boltzmann equation at a constant relaxation time, on HSE06's bands with spin–orbit coupling, as our own script fitted them to its levels and r²SCAN's", "program": "The DFT code and BoltzTraP2 26.3.1", "known_error": "In our only tests with gaps over 1 eV in r²SCAN, on three oxides and TiCoSb, whose gaps reach 2.2 eV, it fell short of all 14 measured coefficients, typically by a third."}, "notes": ["BoltzTraP2 interpolated the bands from 72 k-points that symmetry leaves distinct, and misses further points near the edges by about 1 meV.", "Each mass is that of one parabolic band with as many holes and the same conductivity or Seebeck coefficient.", "While one sign of carrier conducts, the coefficient depends on how the relaxation time changes with energy, and not on its length. The second set of values has scattering in proportion to the density of states, which in doped crystals missed measurements by more, nearly always falling short, and sometimes had the wrong sign.", "Doping only moves the Fermi level in the static crystal's bands, which is crude at 10²¹ per cm³. Phonon drag and polarons are left out, and whether the crystal can be so doped or so heated isn't calculated.", "The remaining notes are on the crystal's structure and ground state.", "The gap in r²SCAN is typically 20 to 30% too narrow, by our tests."], "caution": "Some of these results are doubtful; see the notes after them.", "values": {"net_doping_per_cm3": [1e+18, 1e+19, 1e+20, 1e+21], "seebeck_coefficient_microvolt_per_K": {"300 K": [752, 553, 355, 158], "600 K": [807, 608, 410, 211], "900 K": [837, 638, 440, 241]}, "seebeck_coefficient_with_scattering_by_density_of_states_microvolt_per_K": {"300 K": [742, 544, 346, 154], "600 K": [802, 604, 406, 208], "900 K": [833, 635, 436, 238]}, "conductivity_over_relaxation_time_1e18_per_ohm_m_s": {"300 K": [0.015, 0.15, 1.5, 14], "600 K": [0.013, 0.13, 1.3, 13], "900 K": [0.012, 0.12, 1.2, 12]}, "fermi_level_below_the_valence_band_top_eV": {"300 K": [-0.17, -0.11, -0.05, 0.02], "600 K": [-0.39, -0.27, -0.15, -0.01], "900 K": [-0.61, -0.43, -0.25, -0.06]}, "conductivity_mass_in_electron_masses": {"300 K": [1.9, 1.9, 1.9, 2.0], "600 K": [2.1, 2.1, 2.1, 2.2], "900 K": [2.4, 2.4, 2.4, 2.4]}, "seebeck_mass_in_electron_masses": {"300 K": [7.4, 7.4, 7.3, 6.6], "600 K": [5.7, 5.7, 5.6, 5.3], "900 K": [4.8, 4.8, 4.7, 4.5]}, "highest_power_factor_over_relaxation_time_1e10_W_per_m_K2_s": {"300 K": 36, "600 K": 57, "900 K": 67}, "doping_at_that_power_factor_per_cm3": {"300 K": 8e+20, "600 K": 1e+21, "900 K": 1e+21}, "seebeck_coefficient_at_that_power_factor_microvolt_per_K": {"300 K": 174, "600 K": 211, "900 K": 241}, "gap_of_these_bands_eV": 6.14}, "structure": {"origin_choice": 2, "cell": {"a": 8.126}, "sites": [["Cs", "8a", 0.125, 0.125, 0.125], ["Al", "8b", 0.375, 0.375, 0.375], ["O", "16d", 0.5, 0.5, 0.5]], "relaxed_in": "r²SCAN", "starting_structure": "a measured one from the Crystallography Open Database"}, "ground_state": {"method": "r²SCAN", "program": "dft", "energy_above_hull_meV_per_atom": 0, "magnetic_order": "none"}, "notes_on_the_results": {"notes": ["The bands are r²SCAN's, corrected by a fit to HSE06's own levels at 53 k-points. Near the edges the fit misses a point that is left out of it by about 1 meV, on average.", "The bands have a gap of 6.14 eV, against a gap of 5.37 eV in r²SCAN with spin–orbit coupling.", "Within 0.3 eV of their top, the valence bands have maxima at L (one valley), at Γ (one valley, 0.01 eV lower) and at Γ (one valley, 0.03 eV lower). Valleys with a barrier of under 15 meV between them count as one.", "The highest power factor is sought among the dopings of 10¹⁷ to 10²¹ per cm³ that give the coefficient the carriers' own sign, and leave the Fermi level within 0.5 eV of the gap. At 600 and 900 K it is still rising at one of those limits."]}, "run_times": {"this_property": ["r²SCAN+SOC single point with band energies, 4 runs (8 atoms, 4×4×4 k-mesh): from 5 s (bands at 4 k-points) to 10 s (bands at 20 k-points) on 4 vCPUs (AMD EPYC), summing to 30 s.", "r²SCAN+SOC single point with band energies (8 atoms, 4×4×4 k-mesh, bands at 78 k-points): 12 s on 16 vCPUs (AMD EPYC).", "Gaussian-process model of a hybrid's correction to the bands, 3 runs: 1 s each on 4 vCPUs (Intel Xeon), summing to 3 s.", "HSE06+SOC single point with band energies, 2 runs (8 atoms, 4×4×4 k-mesh, light settings): 37 s (bands at 20 k-points) and 59 s (bands at 25 k-points) on 16 vCPUs (AMD EPYC).", "BoltzTraP2, band interpolation and Boltzmann transport (8 atoms, 8 bands, 72 irreducible k-points): 5 s on 4 vCPUs (Intel Xeon).", "BoltzTraP2, band interpolation and search for valleys (8 atoms, 8 bands, 72 irreducible k-points): 3 s on 4 vCPUs (Intel Xeon).", "Together these used 32 vCPU-minutes."]}}